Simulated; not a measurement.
{"formula": "Rb2Gd2Te3S", "space_group": "P3m1", "property": "Bader charges", "method": {"name": "r²SCAN+rVV10, with Bader's analysis of the density", "program": "our DFT code", "known_error": "In our tests on over 100 crystals, our DFT code's and VASP's mean charges of an element differed by 0.01 e in the median, and by about 0.3 e at most, in perchlorates, where our DFT code's match a calculation with all the electrons."}, "notes": ["Sites are numbered by element in the order of the structure's list, and are given only where an element's atoms differ by 0.05 e or more.", "A Bader charge is not an oxidation state: in a salt it's usually smaller, and in an alloy it also counts how the atoms share the space.", "Our own script averages the atoms' charges, and gives any maximum of the density on a bond between two like atoms of a non-metal or metalloid to those atoms.", "The values leave out spin–orbit coupling.", "The remaining notes are on the crystal's structure and ground state.", "The gap in r²SCAN+rVV10 is typically 20 to 30% too narrow, by our tests.", "With spin–orbit coupling a gap in r²SCAN+rVV10 is usually too narrow, so it needn't be nearer the real one than the gap without.", "r²SCAN+rVV10 can choose the wrong magnetic order, or give one to a crystal that really has none."], "caution": "The crystal's structure or ground state is in some doubt; see the notes after the results.", "structure": {"cell": {"a": 4.394, "c": 16.581}, "sites": [["Rb", "1a", 0, 0, 0], ["Rb", "1b", "1/3", "2/3", 0.4789], ["Gd", "1c", "2/3", "1/3", 0.2176], ["Gd", "1c", "2/3", "1/3", 0.7397], ["Te", "1a", 0, 0, 0.3262], ["Te", "1a", 0, 0, 0.6329], ["Te", "1b", "1/3", "2/3", 0.8469], ["S", "1b", "1/3", "2/3", 0.1374]], "relaxed_in": "r²SCAN+rVV10", "starting_structure": "a calculated one from the Open Quantum Materials Database"}, "values": {"mean_charges_e": {"Rb": 0.78, "Gd": 1.81, "Te": -1.26, "S": -1.4}, "charges_of_unlike_sites_e": {"Gd1": 1.87, "Gd2": 1.76}, "mean_basin_volumes_Å3": {"Rb": 29.1, "Gd": 18.6, "Te": 47.8, "S": 36.6}}, "ground_state": {"method": "r²SCAN+rVV10", "program": "our DFT code", "energy_above_hull_meV_per_atom": 30, "magnetic_order": "antiferromagnetic", "kind_of_order_is_decided_in_this_method": false}, "notes_on_the_results": {"notes": ["The remaining notes are on the crystal's structure and ground state.", "The magnetic order is undecided, since the lowest states are too close to rank with confidence.", "The gap depends on the order: in r²SCAN+rVV10 and on the same k-points, another state, with a net moment of 7.0 μB per formula unit, has a gap that is 0.28 eV narrower."]}, "run_times": {"this_property": ["Our DFT code, r²SCAN+rVV10 single point with Bader charges (16 atoms, 144 k-points, spin-polarised): 1.7 min on 16 vCPUs (AMD EPYC)."]}}